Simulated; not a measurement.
{"formula": "CsGa(SO4)2", "space_group": "P-3", "property": "effective masses", "method": {"name": "r²SCAN without spin–orbit coupling or phonons, as the bare bands' conductivity masses, averaged over each edge's carriers at 300 K", "program": "The DFT code and BoltzTraP2 26.3.1", "known_error": "We have no test on bands as narrow as its holes', whose masses depend strongly on the functional, and whose real carriers often hop as small polarons, while in our tests the electrons' masses of 12 semiconductors were 8% off HSE06's."}, "notes": ["A carrier's mass is the harmonic mean over directions.", "The distance to the next band is the least at one k-point, among the states within 0.1 eV of the edge.", "The remaining notes are on the crystal's structure and ground state.", "The gap in r²SCAN is typically 20 to 30% too narrow, by our tests."], "caution": "The crystal's structure or ground state is in some doubt; see the notes after the results.", "values": {"electron_mass_mₑ": 0.65, "electron_masses_by_direction_mₑ": {"in the ab plane": 0.63, "along c": 0.71}, "electron_density_of_states_mass_mₑ": 0.64, "effective_density_of_conduction_states_at_300_K_per_cm3": 1.3e+19, "conduction_bottom_at": "Γ", "distance_to_the_next_conduction_band_eV": 1.94, "hole_mass_mₑ": 4.6, "hole_masses_by_direction_mₑ": {"in the ab plane": 5.7, "along c": 3.3}, "hole_density_of_states_mass_mₑ": 6.9, "effective_density_of_valence_states_at_300_K_per_cm3": 4.6e+20, "valence_top_at": "A", "distance_to_the_next_valence_band_eV": 0.0}, "structure": {"cell": {"a": 4.812, "c": 8.91}, "sites": [["Cs", "1a", 0, 0, 0], ["Ga", "1b", 0, 0, 0.5], ["S", "2d", "1/3", "2/3", 0.3147], ["O", "2d", "1/3", "2/3", 0.1516], ["O", "6g", 0.0657, 0.356, 0.37]], "relaxed_in": "r²SCAN", "starting_structure": "a calculated one from the Open Quantum Materials Database"}, "ground_state": {"method": "r²SCAN", "program": "dft", "energy_above_hull_meV_per_atom": 0, "magnetic_order": "none"}, "notes_on_the_results": {"notes": ["Two bands meet at the valence top, to within 5 meV.", "The remaining notes are on the crystal's structure and ground state.", "Learned potentials relaxed some other structures of this formula and put them higher, and DFT didn't calculate them, so one may still be lower."]}, "run_times": {"this_property": ["r²SCAN single point with band energies, 2 runs (12 atoms, 75 k-points): 8 s (bands at 46 k-points) and 13 s (bands at 68 k-points) on 4 vCPUs (Intel Xeon).", "r²SCAN single point with band energies, 3 runs (12 atoms, 75 k-points): from 9 s (bands at 147 k-points) to 21 s (bands at 320 k-points) on 16 vCPUs (Intel Xeon), summing to 39 s.", "BoltzTraP2, band interpolation and Boltzmann transport (12 atoms, 6 bands, 221 irreducible k-points): 7 s on 4 vCPUs (AMD EPYC).", "Together these used 12 vCPU-minutes."]}}